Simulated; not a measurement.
{"formula": "K2Co3V2O8(OH)2", "space_group": "C2/m", "property": "electronic permittivity and Born charges", "method": {"name": "HSE06 perturbation theory, with the ions held, on the structure from r²SCAN+U (U = 2.3 eV on Co and 1 eV on V), in its magnetic order and averaged over that order's domains", "program": "dft", "known_error": "In our tests of HSE06 on 15 magnetic insulators, beside four in which it gave no value or didn't finish, the electronic permittivity was typically 6% from the measured one, and no crystal's mean error was much over 10%, except in two compounds of Eu, whose values were 20 and 51% too high, but no tested crystal was molecular or hydrogen-bonded."}, "notes": ["The indices and the reflectance, at normal incidence, hold well below the gap and above the vibrations, and the polarisability is by Clausius and Mossotti's relation. A single permittivity is a mean over directions, and the single index and the reflectance follow from the mean electronic permittivity. The principal indices are listed lowest first, and the birefringence is their spread.", "Tensors have x along a and y in the plane of a and b, and a Born tensor is that of the atom at its site's listed position, with a row for each direction of the field. An element's sites are numbered in the structure's order.", "The structure's stability wasn't tested in HSE06.", "The remaining notes are on the crystal's structure and ground state.", "In our tests on oxides, the gap in r²SCAN with a U missed measured ones by 0.5 eV on average, and was about as often too wide as too narrow.", "r²SCAN+U can choose the wrong magnetic order, or give one to a crystal that really has none."], "values": {"electronic_permittivity": 3.5, "refractive_index": 1.87, "principal_refractive_indices": [1.844, 1.874, 1.898], "birefringence": 0.054, "reflectance_below_the_gap": 0.092, "electronic_polarisability_Å3_per_formula_unit": 24.9, "electronic_permittivity_tensor": [[3.4, 0, -0.03], [0, 3.51, 0], [-0.03, 0, 3.6]], "born_charges_e": [{"site": "K", "mean": 1.22, "tensor": [[1.3, 0, 0.04], [0, 1.16, 0], [0.03, 0, 1.21]]}, {"site": "Co1", "mean": 2.28, "tensor": [[1.98, 0, -0.07], [0, 3.12, 0], [-0.54, 0, 1.75]]}, {"site": "Co2", "mean": 2.31, "tensor": [[1.81, 0, -0.26], [0, 2.19, 0], [0, 0, 2.92]]}, {"site": "V", "mean": 3.71, "tensor": [[3.73, 0, 0.06], [0, 3.63, 0], [0, 0, 3.77]]}, {"site": "O1", "mean": -1.61, "tensor": [[-1.57, 0, 0.05], [0, -1.79, 0], [0.04, 0, -1.46]]}, {"site": "O2", "mean": -1.8, "tensor": [[-3.42, 0, -0.63], [0, -0.85, 0], [-0.69, 0, -1.13]]}, {"site": "O3", "mean": -1.84, "tensor": [[-0.95, 0, -0.23], [0, -0.91, 0], [-0.38, 0, -3.65]]}, {"site": "O4", "mean": -1.86, "tensor": [[-1.52, -0.8, 0.43], [-0.94, -2.63, 0.59], [0.55, 0.66, -1.42]]}, {"site": "H", "mean": 0.58, "tensor": [[1.15, 0, 0.15], [0, 0.29, 0], [0.18, 0, 0.31]]}]}, "structure": {"cell": {"a": 15.1, "b": 5.97, "c": 5.25, "beta": 104.72}, "sites": [["K", "4i", 0.2352, 0, 0.2949], ["Co", "2a", 0, 0, 0], ["Co", "4h", 0, 0.261, 0.5], ["V", "4i", 0.3818, 0, 0.9112], ["O", "4i", 0.0704, 0, 0.7158], ["O", "4i", 0.2665, 0, 0.8213], ["O", "4i", 0.4174, 0, 0.2534], ["O", "8j", 0.0823, 0.2613, 0.2222], ["H", "4i", 0.1369, 0, 0.7523]], "relaxed_in": "r²SCAN+U (U = 2.3 eV on Co and 1 eV on V)", "starting_structure": "a calculated one from the Open Quantum Materials Database"}, "ground_state": {"method": "r²SCAN+U", "program": "dft", "energy_above_hull_meV_per_atom": 0, "magnetic_order": "antiferromagnetic"}, "run_times": {"this_property": ["HSE06 single point (38 atoms, 12 k-points, spin-polarised): 23 min on 16 vCPUs (AMD EPYC).", "HSE06 DFPT permittivity and Born charges with their ground state (38 atoms, 12 k-points, further k-points of its own for the field's response, spin-polarised): 16 min on 32 vCPUs (Intel Xeon).", "Together these used 14 vCPU-hours."]}}